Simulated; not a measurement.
{"formula": "CuInGeS4", "space_group": "I-4", "property": "band gap", "method": {"name": "HSE06, without phonons or spin–orbit coupling, but for the values that name the coupling", "program": "dft", "known_error": "In our tests on 80 compounds of Cu or Ag, HSE06 missed the measured gap by 0.35 eV on average, and was usually too narrow."}, "structure": {"cell": {"a": 5.573, "c": 10.092}, "sites": [["Cu", "2a", 0, 0, 0], ["In", "2b", 0, 0, 0.5], ["Ge", "2c", 0, 0.5, 0.25], ["S", "8g", 0.2264, 0.2444, 0.1342]], "relaxed_in": "r²SCAN", "starting_structure": "a calculated one from the Materials Project"}, "values": {"band_gap_eV": 2.41, "gap_type": "direct", "valence_top_at": "Γ", "conduction_bottom_at": "Γ", "least_direct_gap_eV": 2.41, "band_gap_with_spin_orbit_eV": 2.4}, "ground_state": {"method": "r²SCAN", "program": "dft", "energy_above_hull_meV_per_atom": 0, "band_gap_eV": 1.56, "magnetic_order": "none"}, "notes_on_the_results": {"notes": ["The gap with spin–orbit coupling is HSE06's, less the 0.01 eV that the coupling takes from the gap in r²SCAN on this structure."]}, "run_times": {"this_property": ["HSE06 single point (7 atoms, 4×4×4 k-mesh): 14 s on 16 vCPUs (AMD EPYC).", "r²SCAN+SOC single point with band energies (7 atoms, 4×4×4 k-mesh, with a search for the band edges over many further k-points): 16 s on 16 vCPUs (AMD EPYC).", "Together these used 8.0 vCPU-minutes.", "Of these, the runs added for a study of the band edges with spin–orbit coupling (methods run: r²SCAN+SOC) used 4.3 vCPU-minutes.", "A calculation may also rest on runs that weren't added for it."]}}